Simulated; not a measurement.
{"formula": "Sr2InTaO6", "space_group": "P2_1/c", "property": "point defect", "of": {"defect": "In on Sr's site"}, "method": {"name": "DD-RSH-CAM supercell at one k-point, with the atoms held where r²SCAN left them after a search in PBEsol, and corrected for its size", "program": "VASP 6.6.1, with our DFT code for the band gap and the permittivities, and pydefect 0.10.1 for the correction"}, "notes": ["Charges from +1 to −1 were calculated, in a supercell of 80 atoms whose images lie 11.5 Å apart. There, at one mean-value k-point, away from Γ, VASP relaxed twelve defect structures with PBEsol, and then, with r²SCAN, the best at each charge that the defect held. A relaxation stops, often at its first step in the second functional, once it is predicted to gain under 4 meV more in the first or 8 meV in the second, and that gain is counted. One that runs out of steps may have up to 50 meV left. The size correction (after Kumagai and Oba) uses a static permittivity of 20 to 23 by axis.", "Only the nearest neighbours are listed, so longer bonds may be left out.", "The remaining notes are on the crystal's structure and ground state.", "In a wide-gap oxide of Ti, V, Nb, Ta, Mo or W, the gap in r²SCAN is typically 0 to 15% below the measured edge of absorption, by our tests."], "values": {"host_band_gap_eV": 7.24, "stable_charges": [1, -1], "transition_levels": [{"charges": "+1/-1", "above_valence_band_eV": 4.25, "below_conduction_band_eV": 2.99}]}, "structure": {"cell": {"a": 5.735, "b": 5.766, "c": 9.933, "beta": 125.19}, "sites": [["Sr", "4e", 0.2555, 0.0292, 0.7496], ["In", "2a", 0, 0, 0], ["Ta", "2d", 0.5, 0, 0.5], ["O", "4e", 0.1913, 0.0158, 0.2606], ["O", "4e", 0.2623, 0.7064, 0.0352], ["O", "4e", 0.3327, 0.2264, 0.0375]], "relaxed_in": "r²SCAN", "starting_structure": "a measured one from the Crystallography Open Database"}, "ground_state": {"method": "r²SCAN", "program": "our DFT code", "energy_above_hull_meV_per_atom": 0, "magnetic_order": "none"}, "notes_on_the_results": {"notes": ["VASP then ran DD-RSH-CAM on three of the defect's structures and on the perfect cell, with the atoms held. Those are the states that were stable in r²SCAN or might become so, and the hybrid hasn't tested any other charge. The valence-band top is the perfect cell's highest level, moved by r²SCAN's step from its k-point to the true top, and the gap of 7.2 eV is DD-RSH-CAM's by our DFT code. These values leave out spin–orbit coupling, which narrows the ground state's gap by 0.03 eV. DD-RSH-CAM's share of exact exchange falls from 100% at short range to 24% at long range, which is the inverse of the crystal's electronic permittivity, and is half way between at 0.3 Å. Where a band edge is made of d levels whose shell isn't full, DD-RSH-CAM's gap can be far too wide: by 1 to 3 eV in the monoxides from MnO to NiO (Liu et al., 2020, J. Phys.: Condens. Matter 32, 015502). In our tests it is 0.7 eV too wide in TiO₂, whose shell is empty, and in LiCoO₂, whose cobalt has no moment, it is 6.5 eV where HSE06 gives 4.2.", "As the Fermi level rises through the gap, the defect's charge goes from +1 to −1. (+1/−1) lies 4.25 eV above the valence-band top and 2.99 eV below the conduction-band bottom. It takes more than one electron at once (negative U), and there the charge 0 lies 0.25 eV higher.", "Counting from the valence-band top, the study from r²SCAN's energies, in HSE06's gap of 5.8 eV, has (+1/−1) at 3.45 eV. That puts (+1/−1) 2.39 eV below HSE06's conduction-band bottom.", "At a charge of +1, it has 6 O at 2.16 to 2.68 Å, where Sr had 8 O at 2.52 to 2.86 Å (of which 2 O are now 3.15 Å away). At a charge of −1, it has 9 O at 2.60 to 3.09 Å, where Sr had 9 O at 2.52 to 3.17 Å."], "on_the_method": {"known_error": "This sort of defect wasn't checked systematically, but donors' levels deeper than 0.1 eV were 0.4 eV from measured ones on average, and anion vacancies' 0.2 eV."}}, "run_times": {"this_property": ["Our DFT code, r²SCAN DFPT permittivity and Born charges with their ground state (20 atoms, 36 k-points, further k-points of its own for the field's response): 23 s on 16 vCPUs (AMD EPYC).", "Our DFT code, RPA@r²SCAN dielectric matrix at one q-point with its ground state (20 atoms, 2 k-points, 1,120 empty bands, 150 eV screening cutoff): 17 s on 16 vCPUs (Intel Xeon).", "Our DFT code, DD-RSH-CAM single point (20 atoms, 24 k-points): 57 s on 16 vCPUs (Intel Xeon).", "Our DFT code, DD-RSH-CAM's screened stand-in single point with band energies (20 atoms, 24 k-points, bands at 6 k-points): 3.5 min on 16 vCPUs (Intel Xeon).", "Our DFT code, r²SCAN single point (20 atoms, 36 k-points): 16 s on 4 vCPUs (Intel Xeon).", "Our DFT code, HSE06 single point with band energies (20 atoms, 24 k-points, bands at 6 k-points): 62 s on 16 vCPUs (AMD EPYC).", "Our DFT code, r²SCAN single point with band energies (20 atoms, 64 k-points, bands at 4 k-points): 21 s on 4 vCPUs (Intel Xeon).", "Our DFT code, r²SCAN DFPT Γ-point phonons, permittivity and Born charges with their ground state (20 atoms, 36 k-points, further k-points of its own for the field's response): 56 s on 16 vCPUs (AMD EPYC).", "pydefect, finite-size charge corrections, 12 runs: 2 s each on 4 vCPUs, summing to 24 s.", "Its runs, timed or not, include those on the perfect crystal, and the semilocal search for the defect's structures."]}}